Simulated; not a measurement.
{"material": "Re on ZnTe(001)", "family": "semiconductors under one contact", "design": {"semiconductor": "ZnTe", "face": "(001)", "contact": "Re"}, "name": "Re on ZnTe(001)", "semiconductor": "ZnTe", "semiconductor_face": "(001)", "contact": "Re", "contact_structure": "hcp", "contact_space_group": "P6_3/mmc", "spin": "none, so any magnetic order is left out", "terminating_element": null, "segregated_element": null, "method": "Periodic cells of alternating semiconductor and contact, each with two interfaces and its own orientation of the contact, which takes the strain. The learned potential PET-MAD chose each cell's endings and arrangement. Our DFT code then relaxed all but the semiconductor's middle in r²SCAN (PAW, 480 eV). A barrier joins r²SCAN's Fermi level to the bulk's HSE06 band edges through the electrostatic potential in that middle, with spin–orbit coupling in the valence edge. It and the interface energy are means of the cell's two interfaces. The interface energy is against the bulk semiconductor and the strained contact, whose strain energy is the learned potential's, at the chemical potentials given, which are in the middle of any range that is left free, and against the pure element for any added atoms. That with no reservoir has each cell at the potentials that favour it least, of those that the two crystals allow. A relaxation has settled once its forces are under 0.12 eV/Å and the next step promises under 0.03 eV, or once they are under 0.35 eV/Å and two steps have gained under 0.03 eV.", "check_against_measurements": {"summary": "The calculated electron barriers were compared with 84 published values, for cleanly laid metals and a few silicides on 16 semiconductors, and their difference between two semiconductors under one contact was 0.42 eV off (root mean square), or 0.38 eV without two partly finished cases. Diamond, SiC, GaN and ZnO were then set aside, as their barriers had been 0.6 to 1.2 eV off in separate checks of changing the contact, and on the other eleven it was 0.30 eV off, against 0.58 eV for predicting none, with barriers that were 0.16 eV too low on average, and nearly 0.4 eV on ZnS, ZnTe and CdTe. The difference between two contacts on one III–V crystal was worse than predicting none, and so was that between two nitrides or other such compounds on Si or Ge. On Ge, counting a later comparison, six of the seven contacts that were calculated under 0.35 eV measure 0.49 to 0.60. The ordered alloys, InAs, GaSb, AlSb, AlP, BP, BAs, BeTe, CdSe, the polar faces of CdS, compound contacts on any of these but Si and Ge, hole barriers, interface energies and the effect of changing the face are unchecked.", "properties": {"electron barrier": {"bar": "missed, with an error in a change of 0.42 eV, against a bar of 0.40 and 1.50 for predicting no change, once two partly finished cases are counted", "least_change_taken_as_resolved": "0.45 eV"}}, "failed": {"a barrier's change between two contacts on one III–V crystal": "an error in a change of 0.22 eV, against a bar of 0.40 and 0.17 for predicting no change", "a barrier's change between two nitrides or other such compounds on Si or Ge": "an error in a change of 0.36 eV, against a bar of 0.40 and 0.26 for predicting no change"}}, "notes": ["every interface is clean and at 0 K; the search lets the outer 3 to 4 Å of each crystal mix, which for a reactive metal can take up most or all of the contact, as that may be only 11 Å thick", "the search is short and can miss the lowest arrangement, and the barriers have no image lowering or band bending", "the k-mesh is shifted to leave out the zone's centre, so states at a band's very edge aren't sampled; a negative barrier means that the Fermi level lies in the band, and its size is rough", "VASP supplied the band edges' small steps from the k-mesh to the true extrema, and the spin–orbit shift"], "caution": "Some of these results are doubtful; see the notes after them.", "electron_barrier_eV": 1.66, "hole_barrier_eV": 0.3, "hse06_band_gap_eV": 1.96, "interface_energy_J_per_m2": 1.81, "interface_energy_with_no_reservoir_J_per_m2": 2.11, "values_are": "means over the cells", "cells_without_a_result": 0, "barrier_standard_error_eV": 0.14, "barrier_standard_error_is": "from these cells' scatter", "chemical_potentials_against_the_elements_eV": {"Zn": -0.57, "Te": -0.57, "Re": 0.0}, "cells": [{"contact_face": "(0001)", "contact_strains_percent": [3.2, -2.9], "area_angstrom2": 112.2, "formula": "Re102Te54Zn46", "electron_barrier_eV": 1.75, "hole_barrier_eV": 0.21, "interface_energy_J_per_m2": 1.73, "k_mesh": [4, 2, 1], "largest_force_eV_per_angstrom": 0.065, "relaxation_settled": true, "thickest_mixed_layer_angstrom": 0.0, "contact_atoms": 102, "contact_atoms_over_3.6_angstrom_from_the_semiconductors": 68, "structure_from_the_learned_potential": {"lattice_angstrom": [[4.324, 8.647, 0.0], [-8.647, 8.647, 0.0], [2.298, -7.728, 39.165]], "species": ["Re", "Re", "Re", "Re", "Re", "Re", "Re", "Re", "Re", "Re", "Re", "Re", "Re", "Re", "Re", "Re", "Re", "Re", "Re", "Re", "Re", "Re", "Re", "Re", "Re", "Re", "Re", "Re", "Re", "Re", "Re", "Re", "Re", "Re", "Te", "Te", "Te", "Te", "Te", "Te", "Zn", "Zn", "Zn", "Zn", "Zn", "Te", "Te", "Te", "Te", "Te", "Te", "Zn", "Zn", "Zn", "Zn", "Zn", "Zn", "Te", "Te", "Te", "Te", "Te", "Te", "Zn", "Zn", "Zn", "Zn", "Zn", "Zn", "Te", "Te", "Te", "Te", "Te", "Te", "Zn", "Zn", "Zn", "Zn", "Zn", "Zn", "Te", "Te", "Te", "Te", "Te", "Te", "Zn", "Zn", "Zn", "Zn", "Zn", "Zn", "Te", "Te", "Te", "Te", "Te", "Te", "Zn", "Zn", "Zn", "Zn", "Zn", "Zn", "Te", "Te", "Te", "Te", "Te", "Te", "Zn", "Zn", "Zn", "Zn", "Zn", "Zn", "Te", "Te", "Te", "Te", "Te", "Te", "Zn", "Zn", "Zn", "Zn", "Te", "Te", "Te", "Te", "Zn", "Te", "Te", "Re", "Re", "Re", "Re", "Re", "Re", "Re", "Re", "Re", "Re", "Re", "Re", "Re", "Re", "Re", "Re", "Re", "Re", "Re", "Re", "Re", "Re", "Re", "Re", "Re", "Re", "Re", "Re", "Re", "Re", "Re", "Re", "Re", "Re", "Re", "Re", "Re", "Re", "Re", "Re", "Re", "Re", "Re", "Re", "Re", "Re", "Re", "Re", "Re", "Re", "Re", "Re", "Re", "Re", "Re", "Re", "Re", "Re", "Re", "Re", "Re", "Re", "Re", "Re", "Re", "Re", "Re", "Re"], "cartesian_positions_angstrom": [[-6.207, 9.624, -17.141], [1.094, 10.647, -17.098], [-3.435, 9.119, -17.092], [-1.386, 4.056, -17.081], [-0.409, 1.476, -17.082], [-4.225, 4.565, -17.084], [-2.697, 13.7, -17.063], [1.374, 3.552, -17.064], [-5.485, 14.227, -17.053], [-2.451, 6.581, -17.046], [-0.651, 8.61, -17.052], [-1.686, 11.154, -17.037], [-4.468, 11.66, -17.033], [0.385, 6.055, -17.016], [-5.236, 7.092, -17.008], [2.175, 8.105, -16.985], [-3.717, 16.266, -16.953], [-7.46, 10.61, -15.056], [-1.725, 2.531, -15.038], [-0.897, 7.019, -14.978], [-0.144, 11.632, -14.982], [-5.741, 12.668, -14.927], [-3.978, 14.648, -14.907], [0.841, 9.123, -14.898], [-2.732, 5.019, -14.903], [-4.741, 10.028, -14.885], [-2.942, 12.126, -14.884], [-5.473, 5.518, -14.882], [-6.472, 8.098, -14.872], [-3.677, 7.56, -14.865], [1.886, 6.546, -14.87], [-1.859, 9.584, -14.867], [0.102, 4.408, -14.749], [3.656, 8.65, -14.677], [-0.237, 2.259, -12.806], [-4.665, 11.609, -12.711], [-0.296, 10.255, -12.695], [-3.583, 16.102, -12.688], [-3.932, 5.996, -12.679], [0.164, 6.072, -12.647], [-3.096, 8.97, -12.647], [1.963, 8.211, -12.588], [-2.38, 13.435, -12.574], [-1.922, 6.299, -10.681], [-6.366, 10.896, -10.384], [-2.287, 8.733, -10.033], [2.197, 8.696, -10.026], [-2.163, 12.834, -10.028], [-2.091, 3.948, -9.875], [2.114, 4.661, -9.858], [-6.381, 8.47, -9.847], [-4.318, 4.318, -8.515], [-4.286, 13.041, -8.485], [0.075, 8.697, -8.518], [-4.316, 17.255, -8.459], [-0.005, 4.318, -8.302], [-4.311, 8.647, -8.263], [0.009, 2.11, -6.854], [-0.025, 6.557, -6.888], [-0.02, 10.81, -6.905], [-4.314, 6.429, -6.863], [-4.311, 10.873, -6.868], [-4.316, 15.14, -6.86], [-6.486, 6.486, -5.35], [-6.486, 10.809, -5.35], [2.162, 6.486, -5.35], [-2.162, 2.162, -5.35], [-2.162, 6.486, -5.35], [-2.162, 10.809, -5.35], [-6.486, 8.647, -3.822], [-6.486, 12.971, -3.822], [2.162, 8.647, -3.822], [-2.162, 4.324, -3.822], [-2.162, 8.647, -3.822], [-2.162, 12.971, -3.822], [-4.324, 4.324, -2.293], [-4.324, 8.647, -2.293], [-4.324, 12.971, -2.293], [4.324, 8.647, -2.293], [0.0, 4.324, -2.293], [0.0, 8.647, -2.293], [-4.324, 6.486, -0.764], [-4.324, 10.809, -0.764], [-4.324, 15.133, -0.764], [0.0, 2.162, -0.764], [0.0, 6.486, -0.764], [0.0, 10.809, -0.764], [-2.162, 2.162, 0.764], [-2.162, 6.486, 0.764], [-2.162, 10.809, 0.764], [-6.486, 6.486, 0.764], [-6.486, 10.809, 0.764], [2.162, 6.486, 0.764], [-2.162, 4.324, 2.293], [-2.162, 8.647, 2.293], [-2.162, 12.971, 2.293], [-6.486, 8.647, 2.293], [-6.486, 12.971, 2.293], [2.162, 8.647, 2.293], [4.324, 8.647, 3.822], [0.0, 4.324, 3.822], [0.0, 8.647, 3.822], [0.0, 12.971, 3.822], [-4.324, 8.647, 3.822], [-4.324, 12.971, 3.822], [0.0, 2.162, 5.35], [0.0, 6.486, 5.35], [0.0, 10.809, 5.35], [-4.324, 6.486, 5.35], [-4.324, 10.809, 5.35], [-4.324, 15.133, 5.35], [-6.483, 6.508, 6.802], [-6.494, 10.726, 6.845], [2.137, 6.406, 6.871], [2.195, 10.943, 6.946], [-2.172, 6.5, 6.99], [-2.172, 10.689, 6.917], [-2.085, 12.964, 8.227], [1.807, 4.236, 8.329], [-6.132, 8.584, 8.35], [-1.811, 8.594, 8.544], [2.204, 8.752, 8.467], [-2.358, 4.41, 8.575], [-4.444, 12.772, 9.04], [-8.396, 8.401, 9.436], [-2.764, 8.195, 10.935], [-1.693, 5.137, 10.982], [-4.911, 6.239, 10.983], [-0.743, 11.403, 10.988], [-4.313, 10.684, 11.001], [0.938, 6.497, 11.011], [1.658, 9.451, 11.002], [0.333, 2.025, 11.058], [-4.354, 14.708, 11.052], [2.418, 5.453, 13.037], [-2.458, 11.058, 13.038], [-3.152, 6.508, 13.054], [-0.626, 13.131, 13.072], [-7.012, 9.525, 13.185], [-1.189, 1.404, 13.197], [-0.448, 5.953, 13.203], [-4.214, 9.048, 13.221], [0.408, 10.532, 13.213], [1.354, 8.017, 13.233], [-5.986, 7.036, 13.286], [0.641, 3.473, 13.308], [-3.386, 13.606, 13.308], [-5.234, 11.602, 13.322], [-4.448, 16.192, 13.328], [-1.394, 8.531, 13.354], [-2.193, 3.919, 13.363], [-3.474, 4.96, 15.333], [1.142, 6.449, 15.336], [-2.691, 9.545, 15.337], [-4.428, 7.477, 15.34], [-0.904, 11.553, 15.338], [0.373, 1.877, 15.362], [-5.495, 10.018, 15.362], [-4.739, 14.596, 15.364], [-1.894, 14.087, 15.368], [-3.675, 12.042, 15.382], [-1.681, 6.961, 15.39], [2.896, 8.501, 15.404], [-0.652, 4.433, 15.408], [-6.498, 12.591, 15.415], [0.133, 8.998, 15.423], [-7.268, 7.993, 15.433], [1.9, 11.024, 15.443], [-2.416, 11.06, 17.65], [-3.44, 13.608, 17.607], [-4.461, 16.148, 17.628], [2.398, 5.479, 17.669], [1.386, 8.003, 17.63], [0.355, 10.557, 17.648], [-0.631, 13.088, 17.618], [-5.97, 6.998, 17.622], [-7.0, 9.542, 17.67], [-1.145, 1.393, 17.657], [-2.188, 3.956, 17.616], [-3.196, 6.486, 17.67], [-4.2, 9.027, 17.615], [-5.22, 11.571, 17.622], [0.622, 3.43, 17.622], [-0.389, 5.988, 17.645], [-1.423, 8.521, 17.606], [-2.681, 9.507, 19.841], [-3.694, 12.068, 19.854], [-4.71, 14.598, 19.84], [-6.509, 12.567, 19.838], [1.125, 6.469, 19.862], [0.099, 8.991, 19.855], [-0.903, 11.558, 19.872], [-1.908, 14.096, 19.804], [-7.252, 7.977, 19.869], [2.905, 8.489, 19.859], [1.906, 11.045, 19.829], [-3.438, 4.938, 19.859], [-4.466, 7.492, 19.876], [-5.459, 10.01, 19.846], [0.38, 1.884, 19.852], [-0.653, 4.429, 19.842], [-1.666, 6.989, 19.876]]}, "structure_relaxed_in_r2scan": {"lattice_angstrom": [[4.324, 8.647, 0.0], [-8.647, 8.647, 0.0], [2.314, -7.693, 39.234]], "species": ["Re", "Re", "Re", "Re", "Re", "Re", "Re", "Re", "Re", "Re", "Re", "Re", "Re", "Re", "Re", "Re", "Re", "Re", "Re", "Re", "Re", "Re", "Re", "Re", "Re", "Re", "Re", "Re", "Re", "Re", "Re", "Re", "Re", "Re", "Te", "Te", "Te", "Te", "Te", "Te", "Zn", "Zn", "Zn", "Zn", "Zn", "Te", "Te", "Te", "Te", "Te", "Te", "Zn", "Zn", "Zn", "Zn", "Zn", "Zn", "Te", "Te", "Te", "Te", "Te", "Te", "Zn", "Zn", "Zn", "Zn", "Zn", "Zn", "Te", "Te", "Te", "Te", "Te", "Te", "Zn", "Zn", "Zn", "Zn", "Zn", "Zn", "Te", "Te", "Te", "Te", "Te", "Te", "Zn", "Zn", "Zn", "Zn", "Zn", "Zn", "Te", "Te", "Te", "Te", "Te", "Te", "Zn", "Zn", "Zn", "Zn", "Zn", "Zn", "Te", "Te", "Te", "Te", "Te", "Te", "Zn", "Zn", "Zn", "Zn", "Zn", "Zn", "Te", "Te", "Te", "Te", "Te", "Te", "Zn", "Zn", "Zn", "Zn", "Te", "Te", "Te", "Te", "Zn", "Te", "Te", "Re", "Re", "Re", "Re", "Re", "Re", "Re", "Re", "Re", "Re", "Re", "Re", "Re", "Re", "Re", "Re", "Re", "Re", "Re", "Re", "Re", "Re", "Re", "Re", "Re", "Re", "Re", "Re", "Re", "Re", "Re", "Re", "Re", "Re", "Re", "Re", "Re", "Re", "Re", "Re", "Re", "Re", "Re", "Re", "Re", "Re", "Re", "Re", "Re", "Re", "Re", "Re", "Re", "Re", "Re", "Re", "Re", "Re", "Re", "Re", "Re", "Re", "Re", "Re", "Re", "Re", "Re", "Re"], "cartesian_positions_angstrom": [[-6.247, 9.63, -17.138], [1.092, 10.638, -17.109], [-3.44, 9.12, -17.112], [-1.39, 4.041, -17.098], [-0.408, 1.466, -17.078], [-4.217, 4.565, -17.1], [-2.691, 13.698, -17.099], [1.359, 3.538, -17.072], [-5.497, 14.211, -17.133], [-2.45, 6.582, -17.079], [-0.652, 8.599, -17.1], [-1.669, 11.155, -17.081], [-4.479, 11.666, -17.062], [0.361, 6.051, -17.015], [-5.246, 7.095, -17.066], [2.162, 8.094, -17.04], [-3.725, 16.249, -17.0], [-7.461, 10.628, -15.036], [-1.74, 2.536, -15.057], [-0.9, 7.022, -14.982], [-0.14, 11.63, -15.0], [-5.731, 12.669, -14.986], [-3.987, 14.645, -14.99], [0.842, 9.106, -14.963], [-2.731, 5.035, -14.972], [-4.747, 10.014, -14.964], [-2.935, 12.127, -14.973], [-5.476, 5.521, -14.962], [-6.488, 8.096, -14.934], [-3.707, 7.572, -14.946], [1.899, 6.532, -14.953], [-1.864, 9.572, -14.975], [0.091, 4.412, -14.801], [3.637, 8.625, -14.821], [-0.274, 2.399, -12.796], [-4.603, 11.589, -12.749], [-0.342, 10.197, -12.735], [-3.634, 16.062, -12.749], [-3.935, 6.007, -12.723], [0.291, 6.086, -12.67], [-3.097, 8.972, -12.69], [2.05, 8.275, -12.629], [-2.286, 13.365, -12.612], [-1.982, 6.317, -10.56], [-6.497, 10.893, -10.403], [-2.316, 8.758, -10.029], [2.199, 8.695, -10.043], [-2.139, 12.839, -10.036], [-2.072, 3.94, -9.873], [2.125, 4.661, -9.851], [-6.411, 8.469, -9.871], [-4.303, 4.319, -8.502], [-4.271, 13.025, -8.483], [0.075, 8.7, -8.519], [-4.317, 17.258, -8.45], [0.009, 4.32, -8.282], [-4.352, 8.649, -8.259], [0.01, 2.11, -6.85], [-0.025, 6.562, -6.89], [-0.017, 10.81, -6.907], [-4.314, 6.434, -6.866], [-4.313, 10.87, -6.87], [-4.317, 15.133, -6.868], [-6.486, 6.486, -5.35], [-6.486, 10.809, -5.35], [2.162, 6.486, -5.35], [-2.162, 2.162, -5.35], [-2.162, 6.486, -5.35], [-2.162, 10.809, -5.35], [-6.486, 8.647, -3.822], [-6.486, 12.971, -3.822], [2.162, 8.647, -3.822], [-2.162, 4.324, -3.822], [-2.162, 8.647, -3.822], [-2.162, 12.971, -3.822], [-4.324, 4.324, -2.293], [-4.324, 8.647, -2.293], [-4.324, 12.971, -2.293], [4.324, 8.647, -2.293], [0.0, 4.324, -2.293], [0.0, 8.647, -2.293], [-4.324, 6.486, -0.764], [-4.324, 10.809, -0.764], [-4.324, 15.133, -0.764], [0.0, 2.162, -0.764], [0.0, 6.486, -0.764], [0.0, 10.809, -0.764], [-2.162, 2.162, 0.764], [-2.162, 6.486, 0.764], [-2.162, 10.809, 0.764], [-6.486, 6.486, 0.764], [-6.486, 10.809, 0.764], [2.162, 6.486, 0.764], [-2.162, 4.324, 2.293], [-2.162, 8.647, 2.293], [-2.162, 12.971, 2.293], [-6.486, 8.647, 2.293], [-6.486, 12.971, 2.293], [2.162, 8.647, 2.293], [4.324, 8.647, 3.822], [0.0, 4.324, 3.822], [0.0, 8.647, 3.822], [0.0, 12.971, 3.822], [-4.324, 8.647, 3.822], [-4.324, 12.971, 3.822], [0.0, 2.162, 5.35], [0.0, 6.486, 5.35], [0.0, 10.809, 5.35], [-4.324, 6.486, 5.35], [-4.324, 10.809, 5.35], [-4.324, 15.133, 5.35], [-6.482, 6.506, 6.804], [-6.496, 10.726, 6.839], [2.143, 6.37, 6.851], [2.199, 10.933, 6.935], [-2.171, 6.487, 6.998], [-2.169, 10.696, 6.909], [-2.067, 12.958, 8.238], [1.783, 4.232, 8.336], [-6.129, 8.589, 8.357], [-1.805, 8.594, 8.562], [2.165, 8.748, 8.455], [-2.4, 4.399, 8.599], [-4.451, 12.775, 8.946], [-8.428, 8.406, 9.352], [-2.869, 8.18, 10.911], [-1.73, 5.276, 10.964], [-4.936, 6.201, 10.984], [-0.691, 11.35, 11.02], [-4.25, 10.665, 10.989], [0.919, 6.516, 11.045], [1.692, 9.442, 11.03], [0.28, 2.013, 11.089], [-4.385, 14.685, 11.022], [2.43, 5.427, 13.08], [-2.472, 11.066, 13.104], [-3.155, 6.518, 13.052], [-0.612, 13.129, 13.152], [-6.989, 9.514, 13.239], [-1.212, 1.381, 13.263], [-0.469, 5.957, 13.244], [-4.198, 9.05, 13.26], [0.417, 10.526, 13.286], [1.365, 8.019, 13.293], [-5.998, 7.032, 13.296], [0.647, 3.485, 13.307], [-3.395, 13.614, 13.306], [-5.235, 11.601, 13.304], [-4.434, 16.184, 13.317], [-1.404, 8.526, 13.357], [-2.17, 3.925, 13.335], [-3.446, 4.95, 15.313], [1.141, 6.45, 15.334], [-2.686, 9.538, 15.358], [-4.428, 7.468, 15.34], [-0.898, 11.548, 15.32], [0.387, 1.886, 15.338], [-5.485, 10.024, 15.369], [-4.715, 14.591, 15.332], [-1.897, 14.075, 15.381], [-3.68, 12.04, 15.378], [-1.695, 6.971, 15.372], [2.92, 8.496, 15.417], [-0.65, 4.434, 15.404], [-6.493, 12.578, 15.41], [0.129, 8.994, 15.43], [-7.258, 7.976, 15.419], [1.899, 11.029, 15.438], [-2.412, 11.086, 17.696], [-3.436, 13.636, 17.669], [-4.452, 16.175, 17.676], [2.414, 5.506, 17.708], [1.394, 8.033, 17.684], [0.366, 10.577, 17.704], [-0.631, 13.102, 17.661], [-5.961, 7.018, 17.667], [-6.986, 9.564, 17.707], [-1.135, 1.424, 17.696], [-2.176, 3.971, 17.672], [-3.185, 6.505, 17.731], [-4.203, 9.042, 17.673], [-5.21, 11.601, 17.668], [0.626, 3.458, 17.665], [-0.382, 6.004, 17.689], [-1.42, 8.543, 17.655], [-2.67, 9.523, 19.84], [-3.694, 12.064, 19.841], [-4.695, 14.592, 19.846], [-6.491, 12.572, 19.808], [1.137, 6.464, 19.845], [0.113, 8.996, 19.858], [-0.895, 11.553, 19.862], [-1.899, 14.104, 19.807], [-7.25, 7.984, 19.841], [2.925, 8.488, 19.834], [1.911, 11.043, 19.826], [-3.441, 4.931, 19.852], [-4.464, 7.486, 19.865], [-5.453, 10.019, 19.832], [0.383, 1.885, 19.854], [-0.642, 4.423, 19.84], [-1.654, 6.981, 19.844]]}}, {"contact_face": "(10-10)", "contact_strains_percent": [4.5, -3.1], "area_angstrom2": 74.8, "formula": "Re71Te37Zn32", "electron_barrier_eV": 1.86, "hole_barrier_eV": 0.1, "interface_energy_J_per_m2": 1.7, "rough_electron_barriers_at_the_semiconductors_upper_and_lower_faces_from_the_field_in_its_middle_eV": [2.14, 1.58], "k_mesh": [4, 4, 1], "largest_force_eV_per_angstrom": 0.076, "relaxation_settled": true, "thickest_mixed_layer_angstrom": 0.2, "contact_atoms": 71, "contact_atoms_over_3.6_angstrom_from_the_semiconductors": 45, "structure_from_the_learned_potential": {"lattice_angstrom": [[8.647, 0.0, 0.0], [0.0, 8.647, 0.0], [2.116, -0.003, 40.974]], "species": ["Re", "Re", "Re", "Re", "Re", "Re", "Re", "Re", "Re", "Re", "Re", "Re", "Re", "Re", "Re", "Re", "Re", "Re", "Zn", "Re", "Re", "Re", "Re", "Re", "Te", "Te", "Te", "Te", "Zn", "Zn", "Zn", "Zn", "Te", "Te", "Te", "Te", "Zn", "Zn", "Zn", "Zn", "Te", "Te", "Te", "Te", "Zn", "Zn", "Zn", "Zn", "Te", "Te", "Te", "Te", "Zn", "Zn", "Zn", "Zn", "Te", "Te", "Te", "Te", "Zn", "Zn", "Zn", "Zn", "Te", "Te", "Te", "Te", "Zn", "Zn", "Zn", "Zn", "Te", "Te", "Te", "Te", "Zn", "Zn", "Zn", "Zn", "Te", "Te", "Te", "Te", "Zn", "Zn", "Te", "Te", "Te", "Te", "Te", "Zn", "Re", "Re", "Re", "Re", "Re", "Re", "Re", "Re", "Re", "Re", "Re", "Re", "Re", "Re", "Re", "Re", "Re", "Re", "Re", "Re", "Re", "Re", "Re", "Re", "Re", "Re", "Re", "Re", "Re", "Re", "Re", "Re", "Re", "Re", "Re", "Re", "Re", "Re", "Re", "Re", "Re", "Re", "Re", "Re", "Re", "Re", "Re", "Re"], "cartesian_positions_angstrom": [[2.164, 2.171, -17.788], [2.165, 6.553, -17.787], [7.914, 6.502, -17.766], [7.914, 2.224, -17.766], [5.061, 2.223, -17.767], [5.061, 6.504, -17.767], [0.636, 0.038, -17.062], [3.695, 0.038, -17.063], [0.729, 4.362, -16.985], [3.601, 4.362, -16.987], [6.489, 4.363, -16.947], [6.489, 0.04, -16.936], [0.742, 6.511, -15.475], [0.738, 2.208, -15.474], [3.591, 2.208, -15.474], [3.587, 6.512, -15.474], [6.488, 6.537, -15.45], [6.486, 2.205, -15.449], [2.167, 0.038, -14.912], [2.168, 4.354, -14.739], [7.969, 0.042, -14.622], [5.013, 0.042, -14.623], [7.951, 4.367, -14.591], [5.028, 4.369, -14.591], [4.365, 2.254, -12.874], [4.363, 6.567, -12.873], [8.612, 2.257, -12.872], [8.617, 6.563, -12.874], [6.491, 0.39, -12.388], [6.489, 4.722, -12.35], [2.164, 2.246, -11.298], [2.164, 6.534, -11.289], [6.489, 8.231, -9.958], [6.488, 3.888, -9.937], [2.163, 0.069, -9.867], [2.164, 4.388, -9.827], [4.427, 0.042, -8.43], [8.548, 0.046, -8.428], [8.539, 4.37, -8.406], [4.436, 4.366, -8.407], [4.326, 6.514, -6.88], [4.326, 2.179, -6.878], [-0.002, 6.517, -6.878], [-0.001, 2.183, -6.878], [6.486, 2.162, -5.35], [6.486, 6.486, -5.35], [2.162, 2.162, -5.35], [2.162, 6.486, -5.35], [6.486, 4.324, -3.822], [6.486, 8.647, -3.822], [2.162, 4.324, -3.822], [2.162, 8.647, -3.822], [0.0, 0.0, -2.293], [0.0, 4.324, -2.293], [4.324, 0.0, -2.293], [4.324, 4.324, -2.293], [0.0, 2.162, -0.764], [0.0, 6.486, -0.764], [4.324, 2.162, -0.764], [4.324, 6.486, -0.764], [2.162, 6.486, 0.764], [2.162, 2.162, 0.764], [6.486, 6.486, 0.764], [6.486, 2.162, 0.764], [2.162, 8.647, 2.293], [2.162, 4.324, 2.293], [6.486, 8.647, 2.293], [6.486, 4.324, 2.293], [4.324, 4.324, 3.822], [4.324, 0.0, 3.822], [8.647, 4.324, 3.822], [8.647, 0.0, 3.822], [4.324, 6.486, 5.35], [4.324, 2.162, 5.35], [8.647, 6.486, 5.35], [8.647, 2.162, 5.35], [6.495, 2.201, 6.911], [6.49, 6.498, 6.907], [2.153, 2.147, 6.902], [2.156, 6.433, 6.901], [6.284, 0.026, 8.389], [2.308, 8.61, 8.388], [2.384, 4.287, 8.448], [6.327, 4.356, 8.496], [8.615, 8.574, 9.379], [0.055, 4.345, 9.431], [8.486, 2.168, 11.322], [0.25, 6.486, 11.317], [5.672, 7.844, 11.882], [2.902, 0.863, 11.889], [4.145, 4.385, 12.024], [7.111, 4.358, 12.078], [7.244, 6.554, 13.596], [1.33, 2.157, 13.633], [7.202, 2.176, 13.723], [4.309, 6.503, 13.736], [4.231, 2.231, 13.736], [1.359, 6.522, 13.752], [5.752, 4.342, 14.411], [2.738, 4.371, 14.44], [5.742, 0.088, 14.453], [2.822, 8.628, 14.469], [8.623, 4.35, 14.501], [8.62, 0.035, 14.517], [5.726, 6.51, 15.988], [2.827, 2.197, 16.003], [8.613, 6.513, 16.042], [8.588, 2.198, 16.039], [5.721, 2.21, 16.045], [2.84, 6.508, 16.067], [4.275, 4.356, 16.786], [4.286, 0.033, 16.797], [7.151, 0.018, 16.81], [7.161, 4.375, 16.812], [1.407, 0.044, 16.821], [1.389, 4.338, 16.826], [7.156, 6.52, 18.434], [7.154, 2.196, 18.43], [4.288, 6.518, 18.425], [4.27, 2.198, 18.422], [1.397, 6.52, 18.439], [1.396, 2.194, 18.443], [5.718, 0.039, 19.194], [5.714, 4.353, 19.191], [2.845, 0.03, 19.197], [2.845, 4.362, 19.194], [8.599, 0.035, 19.193], [8.598, 4.357, 19.199], [5.726, 6.517, 20.806], [5.723, 2.201, 20.807], [2.831, 6.518, 20.809], [2.83, 2.2, 20.807], [8.6, 6.527, 20.8], [8.6, 2.191, 20.8], [4.28, 0.035, 21.564], [4.279, 4.359, 21.573], [1.39, 0.036, 21.573], [1.388, 4.359, 21.567], [7.167, 0.035, 21.573], [7.169, 4.36, 21.567]]}, "structure_relaxed_in_r2scan": {"lattice_angstrom": [[8.647, 0.0, 0.0], [0.0, 8.647, 0.0], [2.129, 0.005, 40.949]], "species": ["Re", "Re", "Re", "Re", "Re", "Re", "Re", "Re", "Re", "Re", "Re", "Re", "Re", "Re", "Re", "Re", "Re", "Re", "Zn", "Re", "Re", "Re", "Re", "Re", "Te", "Te", "Te", "Te", "Zn", "Zn", "Zn", "Zn", "Te", "Te", "Te", "Te", "Zn", "Zn", "Zn", "Zn", "Te", "Te", "Te", "Te", "Zn", "Zn", "Zn", "Zn", "Te", "Te", "Te", "Te", "Zn", "Zn", "Zn", "Zn", "Te", "Te", "Te", "Te", "Zn", "Zn", "Zn", "Zn", "Te", "Te", "Te", "Te", "Zn", "Zn", "Zn", "Zn", "Te", "Te", "Te", "Te", "Zn", "Zn", "Zn", "Zn", "Te", "Te", "Te", "Te", "Zn", "Zn", "Te", "Te", "Te", "Te", "Te", "Zn", "Re", "Re", "Re", "Re", "Re", "Re", "Re", "Re", "Re", "Re", "Re", "Re", "Re", "Re", "Re", "Re", "Re", "Re", "Re", "Re", "Re", "Re", "Re", "Re", "Re", "Re", "Re", "Re", "Re", "Re", "Re", "Re", "Re", "Re", "Re", "Re", "Re", "Re", "Re", "Re", "Re", "Re", "Re", "Re", "Re", "Re", "Re", "Re"], "cartesian_positions_angstrom": [[2.159, 2.105, -17.756], [2.163, 6.633, -17.754], [7.905, 6.504, -17.752], [7.909, 2.236, -17.752], [5.064, 2.238, -17.751], [5.062, 6.504, -17.753], [0.631, 0.047, -17.109], [3.696, 0.044, -17.105], [0.714, 4.372, -16.984], [3.604, 4.366, -16.983], [6.483, 4.368, -16.922], [6.488, 0.048, -16.936], [0.716, 6.502, -15.47], [0.717, 2.233, -15.467], [3.605, 2.235, -15.468], [3.604, 6.5, -15.466], [6.484, 6.56, -15.445], [6.484, 2.189, -15.444], [2.16, 0.046, -14.811], [2.157, 4.368, -14.702], [8.025, 0.048, -14.665], [4.944, 0.046, -14.667], [7.962, 4.374, -14.632], [5.006, 4.372, -14.631], [4.373, 2.26, -12.87], [4.361, 6.545, -12.867], [8.599, 2.264, -12.869], [8.616, 6.543, -12.868], [6.487, 0.295, -12.448], [6.486, 4.65, -12.385], [2.162, 2.241, -11.312], [2.164, 6.514, -11.292], [6.486, 8.177, -9.983], [6.486, 3.85, -9.947], [2.162, 0.06, -9.887], [2.163, 4.374, -9.832], [4.442, 0.056, -8.441], [8.53, 0.056, -8.441], [8.525, 4.378, -8.406], [4.448, 4.378, -8.405], [4.329, 6.526, -6.89], [4.329, 2.186, -6.888], [-0.005, 6.526, -6.89], [-0.005, 2.187, -6.889], [6.486, 2.162, -5.35], [6.486, 6.486, -5.35], [2.162, 2.162, -5.35], [2.162, 6.486, -5.35], [6.486, 4.324, -3.822], [6.486, 8.647, -3.822], [2.162, 4.324, -3.822], [2.162, 8.647, -3.822], [0.0, 0.0, -2.293], [0.0, 4.324, -2.293], [4.324, 0.0, -2.293], [4.324, 4.324, -2.293], [0.0, 2.162, -0.764], [0.0, 6.486, -0.764], [4.324, 2.162, -0.764], [4.324, 6.486, -0.764], [2.162, 6.486, 0.764], [2.162, 2.162, 0.764], [6.486, 6.486, 0.764], [6.486, 2.162, 0.764], [2.162, 8.647, 2.293], [2.162, 4.324, 2.293], [6.486, 8.647, 2.293], [6.486, 4.324, 2.293], [4.324, 4.324, 3.822], [4.324, 0.0, 3.822], [8.647, 4.324, 3.822], [8.647, 0.0, 3.822], [4.324, 6.486, 5.35], [4.324, 2.162, 5.35], [8.647, 6.486, 5.35], [8.647, 2.162, 5.35], [6.493, 2.196, 6.899], [6.488, 6.494, 6.893], [2.153, 2.139, 6.891], [2.157, 6.425, 6.889], [6.258, 0.018, 8.395], [2.348, 8.604, 8.396], [2.404, 4.276, 8.448], [6.306, 4.355, 8.497], [8.622, 8.53, 9.249], [0.052, 4.316, 9.336], [8.428, 2.165, 11.33], [0.248, 6.454, 11.329], [5.674, 7.822, 11.927], [2.915, 0.872, 11.924], [4.108, 4.398, 12.052], [7.094, 4.385, 12.049], [7.264, 6.527, 13.648], [1.343, 2.215, 13.65], [7.211, 2.209, 13.767], [4.318, 6.501, 13.797], [4.242, 2.246, 13.789], [1.399, 6.522, 13.766], [5.762, 4.32, 14.457], [2.723, 4.399, 14.48], [5.769, 0.142, 14.471], [2.847, 8.6, 14.489], [8.601, 4.367, 14.535], [8.647, 0.044, 14.53], [5.753, 6.548, 15.993], [2.844, 2.208, 16.011], [8.632, 6.537, 16.044], [8.593, 2.211, 16.044], [5.73, 2.218, 16.127], [2.845, 6.514, 16.166], [4.287, 4.378, 16.782], [4.302, 0.041, 16.783], [7.18, 0.032, 16.804], [7.169, 4.395, 16.821], [1.422, 0.066, 16.819], [1.385, 4.348, 16.845], [7.172, 6.526, 18.438], [7.167, 2.223, 18.44], [4.311, 6.535, 18.448], [4.277, 2.214, 18.44], [1.404, 6.531, 18.449], [1.414, 2.214, 18.443], [5.744, 0.062, 19.168], [5.725, 4.366, 19.208], [2.859, 0.042, 19.173], [2.86, 4.384, 19.202], [8.616, 0.052, 19.173], [8.606, 4.375, 19.218], [5.736, 6.538, 20.824], [5.736, 2.215, 20.823], [2.845, 6.526, 20.829], [2.849, 2.22, 20.822], [8.61, 6.548, 20.807], [8.616, 2.201, 20.802], [4.291, 0.051, 21.49], [4.294, 4.376, 21.61], [1.396, 0.051, 21.563], [1.401, 4.373, 21.573], [7.192, 0.052, 21.565], [7.174, 4.375, 21.578]]}}, {"contact_face": "(10-11)", "contact_strains_percent": [3.0, -2.5], "area_angstrom2": 112.2, "formula": "Re112Te54Zn47", "electron_barrier_eV": 1.38, "hole_barrier_eV": 0.58, "interface_energy_J_per_m2": 1.99, "rough_electron_barriers_at_the_semiconductors_upper_and_lower_faces_from_the_field_in_its_middle_eV": [1.12, 1.64], "k_mesh": [4, 2, 1], "largest_force_eV_per_angstrom": 0.164, "relaxation_settled": true, "thickest_mixed_layer_angstrom": 0.0, "contact_atoms": 112, "contact_atoms_over_3.6_angstrom_from_the_semiconductors": 80, "structure_from_the_learned_potential": {"lattice_angstrom": [[8.647, 0.0, 0.0], [0.0, 12.971, 0.0], [0.465, -3.819, 40.757]], "species": ["Re", "Re", "Re", "Re", "Re", "Re", "Re", "Re", "Re", "Re", "Re", "Re", "Re", "Re", "Re", "Re", "Re", "Re", "Re", "Re", "Re", "Re", "Re", "Re", "Re", "Re", "Re", "Re", "Re", "Re", "Re", "Re", "Te", "Te", "Te", "Zn", "Te", "Te", "Te", "Zn", "Zn", "Zn", "Zn", "Te", "Te", "Te", "Te", "Te", "Te", "Zn", "Zn", "Zn", "Zn", "Zn", "Zn", "Te", "Te", "Te", "Te", "Te", "Te", "Zn", "Zn", "Zn", "Zn", "Zn", "Zn", "Te", "Te", "Te", "Te", "Te", "Te", "Zn", "Zn", "Zn", "Zn", "Zn", "Zn", "Te", "Te", "Te", "Te", "Te", "Te", "Zn", "Zn", "Zn", "Zn", "Zn", "Zn", "Te", "Te", "Te", "Te", "Te", "Te", "Zn", "Zn", "Zn", "Zn", "Zn", "Zn", "Te", "Te", "Te", "Te", "Te", "Te", "Zn", "Zn", "Zn", "Zn", "Zn", "Zn", "Te", "Te", "Te", "Te", "Te", "Te", "Zn", "Zn", "Zn", "Te", "Zn", "Te", "Te", "Te", "Zn", "Te", "Te", "Zn", "Re", "Re", "Re", "Re", "Re", "Re", "Re", "Re", "Re", "Re", "Re", "Re", "Re", "Re", "Re", "Re", "Re", "Re", "Re", "Re", "Re", "Re", "Re", "Re", "Re", "Re", "Re", "Re", "Re", "Re", "Re", "Re", "Re", "Re", "Re", "Re", "Re", "Re", "Re", "Re", "Re", "Re", "Re", "Re", "Re", "Re", "Re", "Re", "Re", "Re", "Re", "Re", "Re", "Re", "Re", "Re", "Re", "Re", "Re", "Re", "Re", "Re", "Re", "Re", "Re", "Re", "Re", "Re", "Re", "Re", "Re", "Re", "Re", "Re", "Re", "Re", "Re", "Re", "Re", "Re"], "cartesian_positions_angstrom": [[5.834, 8.722, -17.113], [1.481, 11.923, -17.064], [7.95, 7.05, -17.059], [7.98, 0.59, -17.032], [3.638, 10.304, -17.032], [1.447, 5.448, -17.026], [5.777, 2.185, -17.006], [3.638, 3.828, -16.97], [1.036, 9.22, -16.742], [5.373, 12.452, -16.724], [3.175, 7.579, -16.706], [7.559, 10.851, -16.722], [5.353, 5.974, -16.685], [3.185, 1.122, -16.635], [1.03, 2.75, -16.67], [7.496, 4.356, -16.576], [7.514, 8.741, -15.054], [7.591, 2.276, -14.99], [3.22, 5.529, -14.998], [3.295, 12.03, -14.967], [5.489, 10.492, -14.924], [1.092, 0.592, -14.926], [1.103, 7.277, -14.874], [5.358, 3.875, -14.812], [4.999, 7.871, -14.817], [0.801, 10.838, -14.711], [7.28, 12.604, -14.704], [7.194, 6.188, -14.662], [0.778, 4.586, -14.645], [5.147, 1.154, -14.678], [2.898, 9.311, -14.63], [2.868, 2.849, -14.645], [5.024, 5.945, -13.0], [7.498, 10.507, -12.975], [0.689, 2.471, -12.954], [1.99, -0.421, -12.67], [4.067, 10.682, -12.646], [0.172, 6.131, -12.52], [4.484, 2.606, -12.502], [1.804, 8.372, -12.491], [6.389, 0.588, -12.415], [6.55, 6.294, -10.564], [2.235, 2.447, -10.606], [2.129, 12.951, -10.04], [6.506, 12.713, -9.999], [6.396, 8.715, -9.997], [2.026, 8.959, -9.976], [2.288, 4.785, -9.797], [6.63, 3.926, -9.81], [4.226, 8.62, -8.507], [8.557, 8.664, -8.468], [4.401, -0.037, -8.468], [8.58, 12.982, -8.435], [4.444, 4.319, -8.329], [0.113, 4.37, -8.316], [4.316, 2.102, -6.882], [4.331, 6.52, -6.857], [4.307, 10.788, -6.909], [0.029, 2.144, -6.868], [-0.007, 6.548, -6.844], [8.64, 10.828, -6.889], [6.486, 10.809, -5.35], [6.486, 2.162, -5.35], [6.486, 6.486, -5.35], [2.162, 10.809, -5.35], [2.162, 2.162, -5.35], [2.162, 6.486, -5.35], [6.486, 12.971, -3.822], [6.486, 4.324, -3.822], [6.486, 8.647, -3.822], [2.162, 12.971, -3.822], [2.162, 4.324, -3.822], [2.162, 8.647, -3.822], [0.0, 8.647, -2.293], [0.0, 0.0, -2.293], [0.0, 4.324, -2.293], [4.324, 8.647, -2.293], [4.324, 0.0, -2.293], [4.324, 4.324, -2.293], [0.0, 10.809, -0.764], [0.0, 2.162, -0.764], [0.0, 6.486, -0.764], [4.324, 10.809, -0.764], [4.324, 2.162, -0.764], [4.324, 6.486, -0.764], [2.162, 6.486, 0.764], [2.162, 10.809, 0.764], [2.162, 2.162, 0.764], [6.486, 6.486, 0.764], [6.486, 10.809, 0.764], [6.486, 2.162, 0.764], [2.162, 8.647, 2.293], [2.162, 12.971, 2.293], [2.162, 4.324, 2.293], [6.486, 8.647, 2.293], [6.486, 12.971, 2.293], [6.486, 4.324, 2.293], [4.324, 4.324, 3.822], [4.324, 8.647, 3.822], [4.324, 0.0, 3.822], [8.647, 4.324, 3.822], [8.647, 8.647, 3.822], [8.647, 0.0, 3.822], [4.324, 6.486, 5.35], [4.324, 10.809, 5.35], [4.324, 2.162, 5.35], [8.647, 6.486, 5.35], [8.647, 10.809, 5.35], [8.647, 2.162, 5.35], [6.463, 2.221, 6.899], [6.501, 6.445, 6.864], [6.475, 10.795, 6.92], [2.17, 2.25, 6.849], [2.146, 6.383, 6.857], [2.154, 10.721, 6.876], [2.582, 4.328, 8.379], [6.472, 4.341, 8.432], [6.793, 8.616, 8.403], [2.128, 12.947, 8.369], [6.029, 12.989, 8.495], [1.918, 8.621, 8.558], [4.392, 8.819, 8.924], [0.221, 4.154, 9.241], [8.399, 0.046, 9.355], [0.201, 2.076, 10.998], [2.578, 0.227, 10.993], [4.175, 10.57, 11.112], [4.552, 2.905, 11.318], [0.535, 5.965, 11.336], [1.583, 9.187, 11.382], [8.067, 11.125, 11.47], [5.597, 6.443, 11.55], [5.667, 0.133, 11.485], [5.883, 10.769, 13.197], [5.846, 4.306, 13.227], [1.571, 1.215, 13.23], [3.644, 12.385, 13.227], [1.564, 7.481, 13.271], [8.075, 9.104, 13.298], [3.652, 6.083, 13.363], [7.915, 2.751, 13.394], [7.604, 6.423, 13.479], [3.309, 9.666, 13.505], [7.654, 0.063, 13.514], [1.181, 11.432, 13.551], [3.3, 3.347, 13.624], [5.445, 1.647, 13.581], [1.177, 4.786, 13.653], [5.578, 8.181, 13.639], [5.554, 12.533, 15.22], [7.71, 10.928, 15.245], [3.379, 1.196, 15.24], [1.229, 9.335, 15.245], [5.528, 6.063, 15.316], [7.701, 4.48, 15.32], [3.398, 7.706, 15.335], [1.185, 2.783, 15.377], [0.786, 0.127, 15.553], [0.791, 6.612, 15.641], [2.959, 11.47, 15.599], [5.11, 3.387, 15.629], [5.127, 9.883, 15.617], [7.273, 8.212, 15.645], [7.255, 1.734, 15.663], [2.954, 4.999, 15.715], [0.857, 11.041, 17.382], [3.018, 2.907, 17.418], [0.85, 4.541, 17.425], [3.005, 9.417, 17.415], [5.159, 1.284, 17.399], [5.183, 7.806, 17.412], [7.333, 12.632, 17.391], [7.335, 6.156, 17.428], [2.573, 0.229, 17.727], [4.762, 5.112, 17.768], [2.579, 6.727, 17.776], [4.745, 11.59, 17.722], [6.896, 3.462, 17.764], [6.913, 9.971, 17.738], [0.402, 1.83, 17.781], [0.438, 8.361, 17.743], [2.668, 11.153, 19.501], [4.815, 3.018, 19.507], [2.655, 4.638, 19.503], [4.825, 9.53, 19.51], [6.974, 1.396, 19.509], [6.99, 7.903, 19.498], [0.494, 12.741, 19.521], [0.502, 6.284, 19.5], [4.379, 0.328, 19.851], [6.548, 5.201, 19.859], [4.392, 6.838, 19.848], [6.545, 11.697, 19.845], [0.057, 3.569, 19.86], [0.067, 10.076, 19.844], [2.216, 1.944, 19.856], [2.229, 8.467, 19.854], [4.458, 11.237, 21.629], [6.603, 3.108, 21.603], [4.451, 4.75, 21.593], [6.642, 9.65, 21.594], [0.124, 1.498, 21.63], [0.131, 7.995, 21.593], [2.297, 12.858, 21.625], [2.31, 6.383, 21.59], [6.197, 0.445, 21.966], [8.364, 5.313, 21.931], [6.188, 6.955, 21.924], [8.348, 11.811, 21.97], [1.882, 3.693, 21.926], [1.877, 10.189, 21.955], [4.025, 2.05, 21.959], [4.028, 8.555, 21.954]]}, "structure_relaxed_in_r2scan": {"lattice_angstrom": [[8.647, 0.0, 0.0], [0.0, 12.971, 0.0], [0.527, -3.785, 40.875]], "species": ["Re", "Re", "Re", "Re", "Re", "Re", "Re", "Re", "Re", "Re", "Re", "Re", "Re", "Re", "Re", "Re", "Re", "Re", "Re", "Re", "Re", "Re", "Re", "Re", "Re", "Re", "Re", "Re", "Re", "Re", "Re", "Re", "Te", "Te", "Te", "Zn", "Te", "Te", "Te", "Zn", "Zn", "Zn", "Zn", "Te", "Te", "Te", "Te", "Te", "Te", "Zn", "Zn", "Zn", "Zn", "Zn", "Zn", "Te", "Te", "Te", "Te", "Te", "Te", "Zn", "Zn", "Zn", "Zn", "Zn", "Zn", "Te", "Te", "Te", "Te", "Te", "Te", "Zn", "Zn", "Zn", "Zn", "Zn", "Zn", "Te", "Te", "Te", "Te", "Te", "Te", "Zn", "Zn", "Zn", "Zn", "Zn", "Zn", "Te", "Te", "Te", "Te", "Te", "Te", "Zn", "Zn", "Zn", "Zn", "Zn", "Zn", "Te", "Te", "Te", "Te", "Te", "Te", "Zn", "Zn", "Zn", "Zn", "Zn", "Zn", "Te", "Te", "Te", "Te", "Te", "Te", "Zn", "Zn", "Zn", "Te", "Zn", "Te", "Te", "Te", "Zn", "Te", "Te", "Zn", "Re", "Re", "Re", "Re", "Re", "Re", "Re", "Re", "Re", "Re", "Re", "Re", "Re", "Re", "Re", "Re", "Re", "Re", "Re", "Re", "Re", "Re", "Re", "Re", "Re", "Re", "Re", "Re", "Re", "Re", "Re", "Re", "Re", "Re", "Re", "Re", "Re", "Re", "Re", "Re", "Re", "Re", "Re", "Re", "Re", "Re", "Re", "Re", "Re", "Re", "Re", "Re", "Re", "Re", "Re", "Re", "Re", "Re", "Re", "Re", "Re", "Re", "Re", "Re", "Re", "Re", "Re", "Re", "Re", "Re", "Re", "Re", "Re", "Re", "Re", "Re", "Re", "Re", "Re", "Re"], "cartesian_positions_angstrom": [[5.774, 8.713, -17.112], [1.445, 11.92, -17.14], [7.916, 7.061, -17.131], [7.929, 0.577, -17.085], [3.564, 10.275, -17.016], [1.388, 5.435, -17.069], [5.718, 2.166, -17.05], [3.616, 3.846, -16.993], [1.004, 9.199, -16.831], [5.392, 12.471, -16.846], [3.194, 7.622, -16.835], [7.595, 10.877, -16.816], [5.337, 6.01, -16.726], [3.186, 1.174, -16.746], [1.028, 2.77, -16.775], [7.493, 4.408, -16.651], [7.499, 8.802, -15.104], [7.617, 2.344, -15.15], [3.212, 5.59, -15.059], [3.332, 12.165, -15.024], [5.488, 10.622, -14.981], [1.059, 0.581, -14.981], [1.108, 7.305, -14.989], [5.324, 3.859, -14.895], [4.963, 7.943, -14.813], [0.804, 10.902, -14.773], [7.265, 12.635, -14.727], [7.211, 6.283, -14.729], [0.776, 4.587, -14.707], [5.158, 1.116, -14.704], [2.814, 9.299, -14.667], [2.873, 2.845, -14.718], [5.058, 5.928, -13.056], [7.507, 10.502, -12.985], [0.68, 2.45, -13.012], [1.911, -0.419, -12.718], [4.013, 10.677, -12.714], [0.201, 6.141, -12.574], [4.488, 2.604, -12.542], [1.923, 8.247, -12.495], [6.387, 0.558, -12.396], [6.579, 6.316, -10.552], [2.203, 2.4, -10.586], [2.106, 12.899, -10.059], [6.478, 12.689, -9.985], [6.4, 8.734, -9.991], [2.068, 8.894, -9.982], [2.285, 4.746, -9.803], [6.634, 3.942, -9.816], [4.246, 8.602, -8.486], [8.573, 8.645, -8.48], [4.371, -0.037, -8.463], [8.57, 12.977, -8.438], [4.445, 4.31, -8.333], [0.116, 4.365, -8.311], [4.314, 2.104, -6.879], [4.336, 6.503, -6.847], [4.306, 10.783, -6.903], [0.027, 2.138, -6.865], [-0.006, 6.542, -6.84], [8.641, 10.811, -6.893], [6.486, 10.809, -5.35], [6.486, 2.162, -5.35], [6.486, 6.486, -5.35], [2.162, 10.809, -5.35], [2.162, 2.162, -5.35], [2.162, 6.486, -5.35], [6.486, 12.971, -3.822], [6.486, 4.324, -3.822], [6.486, 8.647, -3.822], [2.162, 12.971, -3.822], [2.162, 4.324, -3.822], [2.162, 8.647, -3.822], [0.0, 8.647, -2.293], [0.0, 0.0, -2.293], [0.0, 4.324, -2.293], [4.324, 8.647, -2.293], [4.324, 0.0, -2.293], [4.324, 4.324, -2.293], [0.0, 10.809, -0.764], [0.0, 2.162, -0.764], [0.0, 6.486, -0.764], [4.324, 10.809, -0.764], [4.324, 2.162, -0.764], [4.324, 6.486, -0.764], [2.162, 6.486, 0.764], [2.162, 10.809, 0.764], [2.162, 2.162, 0.764], [6.486, 6.486, 0.764], [6.486, 10.809, 0.764], [6.486, 2.162, 0.764], [2.162, 8.647, 2.293], [2.162, 12.971, 2.293], [2.162, 4.324, 2.293], [6.486, 8.647, 2.293], [6.486, 12.971, 2.293], [6.486, 4.324, 2.293], [4.324, 4.324, 3.822], [4.324, 8.647, 3.822], [4.324, 0.0, 3.822], [8.647, 4.324, 3.822], [8.647, 8.647, 3.822], [8.647, 0.0, 3.822], [4.324, 6.486, 5.35], [4.324, 10.809, 5.35], [4.324, 2.162, 5.35], [8.647, 6.486, 5.35], [8.647, 10.809, 5.35], [8.647, 2.162, 5.35], [6.464, 2.212, 6.902], [6.506, 6.462, 6.87], [6.473, 10.762, 6.903], [2.168, 2.262, 6.846], [2.139, 6.354, 6.86], [2.157, 10.671, 6.879], [2.539, 4.306, 8.417], [6.428, 4.341, 8.421], [6.806, 8.621, 8.422], [2.177, 12.924, 8.366], [6.011, 12.957, 8.475], [1.916, 8.587, 8.565], [4.392, 8.727, 8.956], [0.16, 4.133, 9.261], [8.41, 0.009, 9.19], [0.139, 1.938, 11.0], [2.526, 0.13, 11.006], [4.101, 10.552, 11.151], [4.638, 2.871, 11.349], [0.619, 5.957, 11.388], [1.591, 9.212, 11.438], [8.026, 11.134, 11.497], [5.644, 6.459, 11.556], [5.625, 0.12, 11.517], [5.824, 10.791, 13.245], [5.93, 4.28, 13.25], [1.666, 1.322, 13.226], [3.575, 12.404, 13.282], [1.592, 7.504, 13.33], [8.063, 9.099, 13.316], [3.634, 6.029, 13.317], [7.925, 2.771, 13.381], [7.621, 6.429, 13.548], [3.275, 9.627, 13.581], [7.676, 0.123, 13.5], [1.134, 11.384, 13.581], [3.301, 3.359, 13.618], [5.337, 1.566, 13.66], [1.108, 4.675, 13.697], [5.53, 8.156, 13.678], [5.572, 12.544, 15.29], [7.676, 10.934, 15.311], [3.381, 1.215, 15.366], [1.209, 9.35, 15.326], [5.484, 6.07, 15.337], [7.686, 4.511, 15.418], [3.39, 7.713, 15.395], [1.181, 2.786, 15.443], [0.787, 0.148, 15.501], [0.844, 6.658, 15.645], [2.986, 11.524, 15.623], [5.147, 3.418, 15.642], [5.139, 9.913, 15.642], [7.306, 8.257, 15.622], [7.283, 1.793, 15.667], [2.982, 5.032, 15.722], [0.863, 11.096, 17.399], [3.044, 2.953, 17.457], [0.841, 4.548, 17.481], [2.987, 9.429, 17.468], [5.168, 1.303, 17.452], [5.181, 7.823, 17.447], [7.343, 12.675, 17.424], [7.326, 6.191, 17.468], [2.592, 0.245, 17.778], [4.785, 5.123, 17.785], [2.623, 6.76, 17.798], [4.767, 11.6, 17.764], [6.934, 3.489, 17.8], [6.953, 10.006, 17.746], [0.43, 1.838, 17.793], [0.434, 8.364, 17.772], [2.681, 11.199, 19.55], [4.81, 3.045, 19.57], [2.652, 4.663, 19.573], [4.804, 9.537, 19.573], [6.984, 1.428, 19.574], [6.975, 7.922, 19.566], [0.465, 12.742, 19.598], [0.517, 6.324, 19.54], [4.461, 0.396, 19.876], [6.602, 5.246, 19.88], [4.436, 6.883, 19.865], [6.582, 11.714, 19.866], [0.102, 3.612, 19.894], [0.148, 10.144, 19.852], [2.274, 1.983, 19.893], [2.261, 8.496, 19.888], [4.473, 11.287, 21.688], [6.605, 3.145, 21.694], [4.5, 4.829, 21.638], [6.674, 9.71, 21.632], [0.17, 1.567, 21.657], [0.14, 8.035, 21.659], [2.328, 12.909, 21.694], [2.326, 6.422, 21.662], [6.27, 0.504, 22.013], [8.423, 5.374, 21.954], [6.228, 6.981, 21.989], [8.38, 11.852, 22.019], [1.952, 3.742, 21.959], [1.921, 10.224, 22.003], [4.072, 2.07, 22.019], [4.095, 8.607, 21.986]]}}], "notes_on_the_results": {"notes": ["in cells 1, 2 and 3 the two interfaces together are rich in the semiconductor's anions, as the search could choose among a face's endings and add atoms; a real contact with fewer to draw on could have another barrier", "at hole barriers under −0.01 eV the Fermi level is inside r²SCAN's own valence band, whose holes may hold the barrier up", "the search could add or remove atoms at the chemical potentials given, as if from a reservoir, and the interface energy includes what that gained; had the two crystals been their only source, with pure elements left over, the same cells would give 2.11 J/m², or less if those elements reacted in turn", "the calculated gap is 0.2 to 0.4 eV narrower than the measured one"]}, "run_times": ["structure search with the learned potential PET-MAD, 4 runs (140 to 213 atoms): 748 to 887 s each on 16 vCPUs (AMD EPYC, Intel Xeon).", "r²SCAN relaxation in our DFT code, 2 runs (202 to 213 atoms): 334 to 1,195 s each on 60 vCPUs (Intel Xeon).", "r²SCAN single point in our DFT code (202 atoms): 915 s on 60 vCPUs (Intel Xeon).", "r²SCAN relaxation in our DFT code (140 atoms): 453 s on 16 vCPUs (Intel Xeon).", "r²SCAN single point in our DFT code, 2 runs (140 to 213 atoms): 211 to 217 s each on 60 vCPUs (AMD EPYC, Intel Xeon)."]}